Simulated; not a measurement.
{"formula": "SrNbRuAs2", "space_group": "I-4m2", "property": "Mössbauer parameters", "of": {"nucleus": "99Ru"}, "method": {"name": "r²SCAN", "program": "dft", "known_error": "In our tests its isomer shifts missed 11 measured ones by 0.06 mm/s on average, of a range of 1.9."}, "notes": ["The parameters are for atoms at rest. Velocities are for the γ ray of 89.4 keV. The coupling is eQVzz, for the excited level's tabulated quadrupole moment Q of +231 mb (Stone, IAEA, INDC(NDS)-0833, 2021).", "The isomer shift is against Ru metal, from the density at the nucleus by a straight line that is fitted to the measured shifts of 11 sites. Four of those are complex ions, which we calculated in salts of our own choice. We haven't compared this nucleus's calculated couplings with measured ones."], "values": {"sites": {"Ru": {"isomer_shift_mm_per_s": -0.5, "quadrupole_coupling_mm_per_s": 0.68, "Vzz_1e21_V_per_m2": 8.8, "asymmetry": 0, "Vzz_axis": "along c"}}}, "structure": {"cell": {"a": 3.981, "c": 13.396}, "sites": [["Sr", "2a", 0, 0, 0], ["Nb", "2c", 0, 0.5, 0.25], ["Ru", "2d", 0, 0.5, 0.75], ["As", "4e", 0, 0, 0.3705]], "relaxed_in": "r²SCAN", "starting_structure": "a calculated one from the Alexandria database"}, "ground_state": {"method": "r²SCAN", "program": "dft", "energy_above_hull_meV_per_atom": 108, "magnetic_order": "none"}, "notes_on_the_results": {"notes": ["By Löwdin's projections, Ru's d orbitals hold 7.41 electrons, and dxy + dx²−y² − (dxz + dyz)/2 − dz² is +0.04, with z along the axis of Vzz. These counts move charge from anions to cations, so they compare only between sites with like neighbours, and to about 0.03 electron. A positive imbalance makes Vzz more positive, but uneven p orbitals, which aren't counted, often outweigh it."]}, "run_times": {"this_property": ["r²SCAN single point with electric field gradients, 2 runs (5 atoms): 23 s (1,728 k-points) and 46 s (3,888 k-points) on 4 vCPUs (Intel Xeon).", "r²SCAN single point (5 atoms, 972 k-points): 13 s on 4 vCPUs (AMD EPYC).", "Together these used 5.5 vCPU-minutes."]}}